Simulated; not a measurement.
{"pair": "O–Ba", "atomic_numbers": [8, 56], "series": ["Short-range repulsion between O and another atom", "Short-range repulsion between Ba and another atom"], "about": "The energy of two neutral atoms as they're pushed together, over that of the separate atoms in the same method. It sets how an ion scatters and slows in plasma etching, sputtering and implantation. Each value is that of the lowest electronic state found with the nuclei at rest. A real collision can be too fast to stay in that state, and can eject electrons, and in a solid the neighbours change the last few eV.", "method": "All-electron calculations in PySCF, spin-unrestricted, with scalar relativity (spin-free X2C), Gaussian nuclei, density fitting and no spin–orbit coupling. The basis is Dyall's uncontracted all-electron triple-zeta one, to which we added even-tempered diffuse functions, and d and f functions in its gaps. It has no counterpoise correction. Of the functionals, r²SCAN is the main one, and only ωB97M-V has a term for dispersion.", "search": "At each distance r²SCAN searched the spins and the numbers of filled σ, π, δ and φ orbitals, in the like double-zeta basis, with real orbitals and the symmetry C2v. It moved one electron at a time, tried the neighbouring distances' configurations and orbitals, and tried opposite spins on the two atoms. The other methods ranked up to twelve of its configurations within 2 eV of its lowest, in that basis. Its own lowest few and each of theirs were then run in the triple-zeta basis, where each method gives its lowest. They all start from r²SCAN's orbitals, so they can miss a state that it puts higher or lacks, as where Hartree–Fock would part the two spins further, or slide into another of the same symmetry. No solution's stability was tested, so one may be a saddle point, and too high. For each free atom, up to eight within 2 eV were run in every method. A d-block atom was also run from every high-spin filling of its s and d orbitals, and of their hybrids. Under about 100 eV, Hartree–Fock then made a like search of its own for the pair, and gives the lower of its two results. MP2 and CCSD(T) weren't run on that search's states.", "correlated_methods": "CCSD(T) is unrestricted MP2 in the triple-zeta basis, plus the difference between CCSD(T) and MP2 in the double-zeta one, without its highest empty orbitals. For the pair it's the lowest over the configurations that are lowest in r²SCAN, ωB97M-V or MP2. A run with an amplitude over 0.6 has broken down, and isn't counted, for the pair or for an atom. CCSD(T) also needs the same Hartree–Fock determinant in both bases. So under 100 eV it isn't given where a jump in the difference between their MP2 correlation energies suggests otherwise, as at about 0.2% of points. MP2 and CCSD(T) correlate the outer 34 of the 64 electrons, and are given only at distances where a gap still lies between those and the rest. In MP2 tests of four heavy pairs that freeze shallow shells, that raised the repulsion by up to 4% at 20 to 110 eV, and by up to 16% at a few eV.", "formulas": "ZBL, Kr–C and Molière aren't calculations of this pair. They're the general screened Coulomb formulas that simulators of sputtering and implantation use, with the last two on Firsov's screening length, as in SDTrimSP's manual (Mutzke et al., report IPP 2019-02).", "numerical_checks": "A sample of 89 pairs was searched again, about twice as widely. Atoms with open d shells are the hardest to search, and there is one such atom in 39 of those pairs, and two in 14. Of the sample's 1845 distances, the second search was over 0.05 eV lower at 5 (at worst by 0.08 eV, for Mg–La at 2.2 Å, or 4% of its energy of 2.11 eV), and the first at 4 (at worst by 0.12 eV, for Br–Zr at 2 Å, or 7.1% of its energy of -1.67 eV). At 24 test geometries of 12 pairs, a much finer grid, exact integrals on the same density, and dropping fewer nearly dependent functions each moved r²SCAN's repulsion by at most 0.004 eV, and at most 0.7%.", "lab_check": "This sort of pair hasn't been checked against measurements, which we have only for pairs of noble gases. Pairs of noble gases missed our check against 26 curves of 14 pairs, which were fitted to the scattering of fast beams between 1954 and 1974, and mostly come from one review (Leonas, Sov. Phys. Usp. 15, 266 (1973)). At the middles of those curves, from 0.4 to 78 eV, r²SCAN's closest approach is off by a mean 5.4% (the mark was 5%, the signed mean is +3.7% and the worst 13%), CCSD(T)'s by 5.4% and the ZBL formula's by 9.7%. In its changes between pairs, of a mean 0.61 Å, r²SCAN is off by 21% (the mark was a third), with the right sign in 219 of the 222 over 0.1 Å.", "free_atoms_in_r²SCAN": {"O": {"spin": 2, "highest_filled_level_eV": -7.9}, "Ba": {"spin": 0, "highest_filled_level_eV": -3.21}}, "energies_eV": [{"distance_Å": 0.2, "r²SCAN": 8062.4, "LDA": 8048.0, "PBE0": 8061.1, "ωB97M-V": 8064.3, "Hartree–Fock": 8078.6, "MP2": 8069.9, "CCSD(T)": 8071.3, "ZBL": 8207.5, "Kr–C": 7950.0, "Molière": 7720.8}, {"distance_Å": 0.25, "r²SCAN": 4960.7, "LDA": 4948.2, "PBE0": 4960.1, "ωB97M-V": 4962.6, "Hartree–Fock": 4974.7, "MP2": 4966.5, "CCSD(T)": 4968.2, "ZBL": 5083.9, "Kr–C": 4952.2, "Molière": 4913.6}, {"distance_Å": 0.3, "r²SCAN": 3277.2, "LDA": 3266.2, "PBE0": 3276.8, "ωB97M-V": 3279.2, "Hartree–Fock": 3290.6, "MP2": 3282.5, "CCSD(T)": 3283.7, "ZBL": 3331.4, "Kr–C": 3264.4, "Molière": 3339.6}, {"distance_Å": 0.35, "r²SCAN": 2283.2, "LDA": 2273.1, "PBE0": 2283.2, "ωB97M-V": 2285.7, "Hartree–Fock": 2296.6, "MP2": 2289.1, "CCSD(T)": 2290.2, "ZBL": 2276.1, "Kr–C": 2239.7, "Molière": 2376.1}, {"distance_Å": 0.4, "r²SCAN": 1632.5, "LDA": 1623.8, "PBE0": 1632.5, "ωB97M-V": 1634.8, "Hartree–Fock": 1644.5, "MP2": 1638.0, "CCSD(T)": 1638.7, "ZBL": 1606.6, "Kr–C": 1584.1, "Molière": 1746.6}, {"distance_Å": 0.45, "r²SCAN": 1181.1, "LDA": 1173.4, "PBE0": 1181.1, "ωB97M-V": 1183.2, "Hartree–Fock": 1192.5, "MP2": 1186.2, "CCSD(T)": 1186.6, "ZBL": 1164.3, "Kr–C": 1148.0, "Molière": 1314.7}, {"distance_Å": 0.5, "r²SCAN": 867.9, "LDA": 861.1, "PBE0": 868.0, "ωB97M-V": 869.9, "Hartree–Fock": 877.4, "MP2": 872.0, "CCSD(T)": 872.6, "ZBL": 862.2, "Kr–C": 848.7, "Molière": 1007.2}, {"distance_Å": 0.6, "r²SCAN": 496.1, "LDA": 490.3, "PBE0": 496.2, "ωB97M-V": 497.4, "Hartree–Fock": 504.9, "MP2": 499.1, "CCSD(T)": 499.8, "ZBL": 497.6, "Kr–C": 487.1, "Molière": 613.7}, {"distance_Å": 0.7, "r²SCAN": 302.8, "LDA": 297.9, "PBE0": 302.9, "ωB97M-V": 303.9, "Hartree–Fock": 310.7, "MP2": 305.2, "CCSD(T)": 305.9, "ZBL": 302.5, "Kr–C": 294.1, "Molière": 386.8}, {"distance_Å": 0.8, "r²SCAN": 188.0, "LDA": 184.1, "PBE0": 188.2, "ωB97M-V": 189.1, "Hartree–Fock": 195.2, "MP2": 190.0, "CCSD(T)": 190.7, "ZBL": 191.1, "Kr–C": 184.6, "Molière": 249.5}, {"distance_Å": 0.9, "r²SCAN": 112.9, "LDA": 109.8, "PBE0": 113.2, "ωB97M-V": 113.9, "Hartree–Fock": 119.3, "MP2": 114.7, "CCSD(T)": 115.3, "ZBL": 124.4, "Kr–C": 119.4, "Molière": 163.6}, {"distance_Å": 1.0, "r²SCAN": 65.22, "LDA": 62.79, "PBE0": 65.55, "ωB97M-V": 66.07, "Hartree–Fock": 70.68, "MP2": 66.66, "CCSD(T)": 67.15, "ZBL": 82.95, "Kr–C": 78.97, "Molière": 108.7}, {"distance_Å": 1.1, "r²SCAN": 36.07, "LDA": 34.07, "PBE0": 36.38, "ωB97M-V": 36.78, "Hartree–Fock": 40.85, "MP2": 37.25, "CCSD(T)": 37.69, "ZBL": 56.43, "Kr–C": 53.18, "Molière": 72.96}, {"distance_Å": 1.2, "r²SCAN": 18.56, "LDA": 16.86, "PBE0": 18.86, "ωB97M-V": 19.17, "Hartree–Fock": 22.93, "MP2": 19.57, "CCSD(T)": 19.98, "ZBL": 39.08, "Kr–C": 36.31, "Molière": 49.38}, {"distance_Å": 1.3, "r²SCAN": 8.116, "LDA": 6.615, "PBE0": 8.422, "ωB97M-V": 8.663, "Hartree–Fock": 12.26, "MP2": 9.013, "CCSD(T)": 9.412, "ZBL": 27.49, "Kr–C": 25.07, "Molière": 33.65}, {"distance_Å": 1.4, "r²SCAN": 1.883, "LDA": 0.529, "PBE0": 2.207, "ωB97M-V": 2.402, "Hartree–Fock": 5.919, "MP2": 2.685, "CCSD(T)": 3.098, "ZBL": 19.62, "Kr–C": 17.46, "Molière": 23.07}, {"distance_Å": 1.5, "r²SCAN": -1.847, "LDA": -3.096, "PBE0": -1.496, "ωB97M-V": -1.33, "Hartree–Fock": 2.167, "MP2": -1.139, "CCSD(T)": -0.694, "ZBL": 14.19, "Kr–C": 12.24, "Molière": 15.9}, {"distance_Å": 1.6, "r²SCAN": -4.071, "LDA": -5.243, "PBE0": -3.686, "ωB97M-V": -3.536, "Hartree–Fock": -0.034, "MP2": -3.463, "CCSD(T)": -2.971, "ZBL": 10.39, "Kr–C": 8.637, "Molière": 11.0}], "closest_approach": {"about": "The turning point of a head-on collision with that energy in the centre-of-mass frame, by interpolating each method's energies.", "values": [{"energy_eV": 1, "distance_Å": {"r²SCAN": 1.419, "LDA": 1.39, "PBE0": 1.427, "ωB97M-V": 1.432, "Hartree–Fock": 1.532, "MP2": 1.438, "CCSD(T)": 1.449, "ZBL": 2.477, "Kr–C": 2.244, "Molière": 2.275}, "formulas'_errors_in_%_of_r²SCAN's_distance": {"ZBL": 74.5, "Kr–C": 58.1, "Molière": 60.2}, "of_the_methods_but_Hartree–Fock": {"spread_in_%_of_r²SCAN's_distance": 4.2, "against_ZBL": "all stop the atoms closer together"}}, {"energy_eV": 3, "distance_Å": {"r²SCAN": 1.378, "LDA": 1.353, "PBE0": 1.384, "ωB97M-V": 1.388, "Hartree–Fock": 1.476, "MP2": 1.394, "CCSD(T)": 1.402, "ZBL": 2.038, "Kr–C": 1.911, "Molière": 1.961}, "formulas'_errors_in_%_of_r²SCAN's_distance": {"ZBL": 47.9, "Kr–C": 38.7, "Molière": 42.3}, "of_the_methods_but_Hartree–Fock": {"spread_in_%_of_r²SCAN's_distance": 3.6, "against_ZBL": "all stop the atoms closer together"}}, {"energy_eV": 10, "distance_Å": {"r²SCAN": 1.278, "LDA": 1.261, "PBE0": 1.281, "ωB97M-V": 1.284, "Hartree–Fock": 1.33, "MP2": 1.288, "CCSD(T)": 1.293, "ZBL": 1.613, "Kr–C": 1.558, "Molière": 1.626}, "formulas'_errors_in_%_of_r²SCAN's_distance": {"ZBL": 26.2, "Kr–C": 21.9, "Molière": 27.3}, "of_the_methods_but_Hartree–Fock": {"spread_in_%_of_r²SCAN's_distance": 2.5, "against_ZBL": "all stop the atoms closer together"}}, {"energy_eV": 30, "distance_Å": {"r²SCAN": 1.129, "LDA": 1.119, "PBE0": 1.131, "ωB97M-V": 1.133, "Hartree–Fock": 1.154, "MP2": 1.135, "CCSD(T)": 1.137, "ZBL": 1.275, "Kr–C": 1.251, "Molière": 1.33}, "formulas'_errors_in_%_of_r²SCAN's_distance": {"ZBL": 12.9, "Kr–C": 10.8, "Molière": 17.8}, "of_the_methods_but_Hartree–Fock": {"spread_in_%_of_r²SCAN's_distance": 1.6, "against_ZBL": "all stop the atoms closer together"}}, {"energy_eV": 100, "distance_Å": {"r²SCAN": 0.923, "LDA": 0.917, "PBE0": 0.923, "ωB97M-V": 0.925, "Hartree–Fock": 0.934, "MP2": 0.926, "CCSD(T)": 0.927, "ZBL": 0.953, "Kr–C": 0.942, "Molière": 1.021}, "formulas'_errors_in_%_of_r²SCAN's_distance": {"ZBL": 3.3, "Kr–C": 2.1, "Molière": 10.6}, "of_the_methods_but_Hartree–Fock": {"spread_in_%_of_r²SCAN's_distance": 1.0, "against_ZBL": "all stop the atoms closer together"}}, {"energy_eV": 300, "distance_Å": {"r²SCAN": 0.702, "LDA": 0.699, "PBE0": 0.702, "ωB97M-V": 0.703, "Hartree–Fock": 0.707, "MP2": 0.704, "CCSD(T)": 0.704, "ZBL": 0.702, "Kr–C": 0.696, "Molière": 0.757}, "formulas'_errors_in_%_of_r²SCAN's_distance": {"ZBL": 0.0, "Kr–C": -0.9, "Molière": 7.9}, "of_the_methods_but_Hartree–Fock": {"spread_in_%_of_r²SCAN's_distance": 0.8, "against_ZBL": "they disagree on the sign"}}, {"energy_eV": 1000, "distance_Å": {"r²SCAN": 0.4767, "LDA": 0.4755, "PBE0": 0.4767, "ωB97M-V": 0.477, "Hartree–Fock": 0.4783, "MP2": 0.4774, "CCSD(T)": 0.4775, "ZBL": 0.4749, "Kr–C": 0.4725, "Molière": 0.501}, "formulas'_errors_in_%_of_r²SCAN's_distance": {"ZBL": -0.4, "Kr–C": -0.9, "Molière": 5.2}, "of_the_methods_but_Hartree–Fock": {"spread_in_%_of_r²SCAN's_distance": 0.4, "against_ZBL": "all stop the atoms farther apart"}}, {"energy_eV": 3000, "distance_Å": {"r²SCAN": 0.3117, "LDA": 0.3112, "PBE0": 0.3117, "ωB97M-V": 0.3118, "Hartree–Fock": 0.3123, "MP2": 0.312, "CCSD(T)": 0.312, "ZBL": 0.3133, "Kr–C": 0.3108, "Molière": 0.3151}, "formulas'_errors_in_%_of_r²SCAN's_distance": {"ZBL": 0.5, "Kr–C": -0.3, "Molière": 1.1}, "of_the_methods_but_Hartree–Fock": {"spread_in_%_of_r²SCAN's_distance": 0.3, "against_ZBL": "all stop the atoms closer together"}}]}, "momentum_transfer_cross_section": {"about": "The classical scattering integral of 1 − cos θ over the impact area, at that energy in the centre-of-mass frame, by our own quadrature. A calculated curve counts only where it's positive, so the pair's attraction is left out. The nuclear stopping is the energy that the moving atom loses to one at rest, integrated over the impact area, and so is that area times half its loss in a head-on collision. It's for the elements' mean masses, and leaves out electronic stopping.", "values": [{"energy_eV": 100, "area_Å²": {"r²SCAN": 3.09, "LDA": 3.05, "PBE0": 3.09, "ωB97M-V": 3.1, "Hartree–Fock": 3.17, "MP2": 3.11, "CCSD(T)": 3.12, "ZBL": 3.43, "Kr–C": 3.34, "Molière": 3.88}, "formulas'_errors_in_%_of_r²SCAN's_area": {"ZBL": 10.9, "Kr–C": 8.3, "Molière": 25.5}, "nuclear_stopping": {"O on Ba": {"energy_in_the_laboratory_eV": 112, "eV_Å²": {"r²SCAN": 64.5, "ZBL": 71.5}}, "Ba on O": {"energy_in_the_laboratory_eV": 958, "eV_Å²": {"r²SCAN": 553.0, "ZBL": 614.0}}}}, {"energy_eV": 300, "area_Å²": {"r²SCAN": 1.92, "LDA": 1.91, "PBE0": 1.93, "ωB97M-V": 1.93, "Hartree–Fock": 1.96, "MP2": 1.93, "CCSD(T)": 1.94, "ZBL": 1.92, "Kr–C": 1.89, "Molière": 2.24}, "formulas'_errors_in_%_of_r²SCAN's_area": {"ZBL": -0.1, "Kr–C": -1.8, "Molière": 16.5}, "nuclear_stopping": {"O on Ba": {"energy_in_the_laboratory_eV": 335, "eV_Å²": {"r²SCAN": 121.0, "ZBL": 120.0}}, "Ba on O": {"energy_in_the_laboratory_eV": 2875, "eV_Å²": {"r²SCAN": 1030.0, "ZBL": 1030.0}}}}, {"energy_eV": 1000, "area_Å²": {"r²SCAN": 0.936, "LDA": 0.93, "PBE0": 0.936, "ωB97M-V": 0.937, "Hartree–Fock": 0.944, "MP2": 0.939, "CCSD(T)": 0.94, "ZBL": 0.924, "Kr–C": 0.914, "Molière": 1.06}, "formulas'_errors_in_%_of_r²SCAN's_area": {"ZBL": -1.2, "Kr–C": -2.4, "Molière": 13.3}, "nuclear_stopping": {"O on Ba": {"energy_in_the_laboratory_eV": 1117, "eV_Å²": {"r²SCAN": 195.0, "ZBL": 193.0}}, "Ba on O": {"energy_in_the_laboratory_eV": 9583, "eV_Å²": {"r²SCAN": 1680.0, "ZBL": 1660.0}}}}, {"energy_eV": 3000, "area_Å²": {"r²SCAN": 0.43, "LDA": 0.428, "PBE0": 0.43, "ωB97M-V": 0.43, "Hartree–Fock": 0.432, "MP2": 0.431, "CCSD(T)": 0.431, "ZBL": 0.426, "Kr–C": 0.421, "Molière": 0.454}, "formulas'_errors_in_%_of_r²SCAN's_area": {"ZBL": -1.0, "Kr–C": -2.1, "Molière": 5.7}, "nuclear_stopping": {"O on Ba": {"energy_in_the_laboratory_eV": 3350, "eV_Å²": {"r²SCAN": 269.0, "ZBL": 266.0}}, "Ba on O": {"energy_in_the_laboratory_eV": 28750, "eV_Å²": {"r²SCAN": 2310.0, "ZBL": 2290.0}}}}]}, "electronic_states": {"about": "In r²SCAN. The screening is the energy as a share of the bare nuclei's repulsion. The spin is the excess of electrons with one spin over those with the other, or 2S. Where S² is well over S(S + 1), the determinant mixes several spin states, and its spin needn't be the true ground state's. Other methods' spins are given where their lowest configuration's differs. A dipole is positive if the second atom's end is. The next configuration's energy is over the lowest's, and is given only where one that was run lies within 1 eV. It has to differ in its numbers of σ, π, δ or φ electrons, or of doubly filled orbitals.", "values": [{"distance_Å": 0.2, "screening": 0.25, "electrons": "25 σ, 28 π, 11 δ", "spin": 2, "S²": 2.0, "highest_filled_level_eV": -2.82, "dipole_D": 3.21, "starts_tried": 22}, {"distance_Å": 0.25, "screening": 0.192, "electrons": "25 σ, 28 π, 11 δ", "spin": 0, "S²": 1.01, "highest_filled_level_eV": -2.05, "dipole_D": 2.48, "spin_in_other_methods": {"LDA": 2, "Hartree–Fock": 2}, "starts_tried": 20}, {"distance_Å": 0.3, "screening": 0.152, "electrons": "26 σ, 28 π, 10 δ", "spin": 2, "S²": 2.0, "highest_filled_level_eV": -3.59, "dipole_D": 4.05, "starts_tried": 19}, {"distance_Å": 0.35, "screening": 0.124, "electrons": "26 σ, 28 π, 10 δ", "spin": 2, "S²": 2.0, "highest_filled_level_eV": -1.03, "dipole_D": 2.64, "starts_tried": 21}, {"distance_Å": 0.4, "screening": 0.101, "electrons": "27 σ, 28 π, 9 δ", "spin": 2, "S²": 2.01, "highest_filled_level_eV": -2.41, "dipole_D": -0.58, "next_configuration_eV": 0.09, "starts_tried": 21}, {"distance_Å": 0.45, "screening": 0.0824, "electrons": "27 σ, 28 π, 9 δ", "spin": 0, "S²": 1.01, "highest_filled_level_eV": -2.3, "dipole_D": 0.46, "spin_in_other_methods": {"Hartree–Fock": 2}, "next_configuration_eV": 0.12, "starts_tried": 21}, {"distance_Å": 0.5, "screening": 0.0673, "electrons": "27 σ, 29 π, 8 δ", "spin": 2, "S²": 2.02, "highest_filled_level_eV": -3.0, "dipole_D": 0.4, "spin_in_other_methods": {"LDA": 0}, "next_configuration_eV": 0.28, "starts_tried": 17}, {"distance_Å": 0.6, "screening": 0.0461, "electrons": "28 σ, 28 π, 8 δ", "spin": 0, "S²": 0.0, "highest_filled_level_eV": -3.56, "dipole_D": 3.59, "next_configuration_eV": 0.29, "starts_tried": 14}, {"distance_Å": 0.7, "screening": 0.0329, "electrons": "28 σ, 28 π, 8 δ", "spin": 0, "S²": 0.0, "highest_filled_level_eV": -3.43, "dipole_D": 3.92, "next_configuration_eV": 0.54, "starts_tried": 12}, {"distance_Å": 0.8, "screening": 0.0233, "electrons": "28 σ, 28 π, 8 δ", "spin": 0, "S²": 0.0, "highest_filled_level_eV": -3.16, "dipole_D": 3.53, "next_configuration_eV": 0.71, "starts_tried": 12}, {"distance_Å": 0.9, "screening": 0.0157, "electrons": "28 σ, 28 π, 8 δ", "spin": 0, "S²": 0.0, "highest_filled_level_eV": -2.83, "dipole_D": 2.28, "starts_tried": 12}, {"distance_Å": 1.0, "screening": 0.0101, "electrons": "28 σ, 28 π, 8 δ", "spin": 0, "S²": 0.0, "highest_filled_level_eV": -2.84, "dipole_D": 1.14, "starts_tried": 12}, {"distance_Å": 1.1, "screening": 0.00615, "electrons": "28 σ, 28 π, 8 δ", "spin": 0, "S²": 0.0, "highest_filled_level_eV": -3.05, "dipole_D": 0.83, "starts_tried": 8}, {"distance_Å": 1.2, "screening": 0.00345, "electrons": "28 σ, 28 π, 8 δ", "spin": 0, "S²": 0.0, "highest_filled_level_eV": -3.29, "dipole_D": 1.06, "starts_tried": 8}, {"distance_Å": 1.3, "screening": 0.00164, "electrons": "28 σ, 28 π, 8 δ", "spin": 0, "S²": 0.0, "highest_filled_level_eV": -3.52, "dipole_D": 1.56, "starts_tried": 6}, {"distance_Å": 1.4, "screening": 0.000409, "electrons": "28 σ, 28 π, 8 δ", "spin": 0, "S²": 0.0, "highest_filled_level_eV": -3.72, "dipole_D": 2.26, "starts_tried": 6}, {"distance_Å": 1.5, "screening": -0.000429, "electrons": "28 σ, 28 π, 8 δ", "spin": 0, "S²": 0.0, "highest_filled_level_eV": -3.89, "dipole_D": 3.13, "starts_tried": 6}, {"distance_Å": 1.6, "screening": -0.00101, "electrons": "28 σ, 28 π, 8 δ", "spin": 0, "S²": 0.0, "highest_filled_level_eV": -3.98, "dipole_D": 4.13, "starts_tried": 6}]}, "convergence_with_the_basis": [{"distance_Å": 0.3, "r²SCAN_eV": {"double_zeta": 3307.9, "triple_zeta": 3277.2, "quadruple_zeta": 3271.8}, "triple_over_quadruple_in_%": 0.2}, {"distance_Å": 0.7, "r²SCAN_eV": {"double_zeta": 310.9, "triple_zeta": 302.8, "quadruple_zeta": 302.0}, "triple_over_quadruple_in_%": 0.3}, {"distance_Å": 1.1, "r²SCAN_eV": {"double_zeta": 37.3, "triple_zeta": 36.07, "quadruple_zeta": 35.93}, "triple_over_quadruple_in_%": 0.4}, {"distance_Å": 1.4, "r²SCAN_eV": {"double_zeta": 2.193, "triple_zeta": 1.883, "quadruple_zeta": 1.817}, "triple_over_quadruple_in_%": 3.6}], "against_VASP": {"about": "How close VASP's PAW files can come. These are other runs than those above: r²SCAN without spin and with Fermi smearing of 0.3 eV, for the pair and its atoms, so that both codes treat spin and occupations alike. The values are free energies. VASP had its PBE-made files, a cubic box of 11 Å and the stated cutoff. Its error is against PySCF with all electrons, and includes those of its frozen cores, its overlapping spheres, its cutoff and its box, and that of PySCF's basis. The box's reached 3.5% in tests with Cs, at 3 eV. VASP's error is given as a percentage only where the all-electron repulsion is over 3 eV. A null is a run that didn't converge or finish, as VASP's may not where its spheres overlap far.", "values": [{"distance_Å": 0.8, "all_electrons_eV": 186.3, "VASP_eV": {"O and Ba_sv at 400 eV": 219.1, "O_h_GW and Ba_sv_GW at 900 eV": 204.7}, "error_in_%": {"O and Ba_sv at 400 eV": 17.6, "O_h_GW and Ba_sv_GW at 900 eV": 9.9}}, {"distance_Å": 0.9, "all_electrons_eV": 111.2, "VASP_eV": {"O and Ba_sv at 400 eV": 144.6, "O_h_GW and Ba_sv_GW at 900 eV": 120.9}, "error_in_%": {"O and Ba_sv at 400 eV": 30.0, "O_h_GW and Ba_sv_GW at 900 eV": 8.7}}, {"distance_Å": 1.0, "all_electrons_eV": 63.62, "VASP_eV": {"O and Ba_sv at 400 eV": 92.89, "O_h_GW and Ba_sv_GW at 900 eV": 67.91}, "error_in_%": {"O and Ba_sv at 400 eV": 46.0, "O_h_GW and Ba_sv_GW at 900 eV": 6.7}}, {"distance_Å": 1.1, "all_electrons_eV": 34.49, "VASP_eV": {"O and Ba_sv at 400 eV": 56.94, "O_h_GW and Ba_sv_GW at 900 eV": 36.3}, "error_in_%": {"O and Ba_sv at 400 eV": 65.1, "O_h_GW and Ba_sv_GW at 900 eV": 5.3}}, {"distance_Å": 1.2, "all_electrons_eV": 16.99, "VASP_eV": {"O and Ba_sv at 400 eV": 32.63, "O_h_GW and Ba_sv_GW at 900 eV": 17.82}, "error_in_%": {"O and Ba_sv at 400 eV": 92.1, "O_h_GW and Ba_sv_GW at 900 eV": 4.9}}, {"distance_Å": 1.3, "all_electrons_eV": 6.546, "VASP_eV": {"O and Ba_sv at 400 eV": 16.81, "O_h_GW and Ba_sv_GW at 900 eV": 6.952}, "error_in_%": {"O and Ba_sv at 400 eV": 156.8, "O_h_GW and Ba_sv_GW at 900 eV": 6.2}}, {"distance_Å": 1.4, "all_electrons_eV": 0.315, "VASP_eV": {"O and Ba_sv at 400 eV": 6.863, "O_h_GW and Ba_sv_GW at 900 eV": 0.528}}, {"distance_Å": 1.5, "all_electrons_eV": -3.414, "VASP_eV": {"O and Ba_sv at 400 eV": 0.773, "O_h_GW and Ba_sv_GW at 900 eV": -3.285}}, {"distance_Å": 1.6, "all_electrons_eV": -5.638, "VASP_eV": {"O and Ba_sv at 400 eV": -2.905, "O_h_GW and Ba_sv_GW at 900 eV": -5.542}}, {"distance_Å": 1.8, "all_electrons_eV": -7.597, "VASP_eV": {"O and Ba_sv at 400 eV": -6.36, "O_h_GW and Ba_sv_GW at 900 eV": -7.509}}, {"distance_Å": 2.0, "all_electrons_eV": -7.839, "VASP_eV": {"O and Ba_sv at 400 eV": -7.241, "O_h_GW and Ba_sv_GW at 900 eV": -7.747}}]}, "run_times": ["a free atom's levels in PySCF, in r²SCAN and then Hartree–Fock, to choose its frozen core, 2 runs (1 atoms): 2 to 6 s each on 16 vCPUs (AMD EPYC).", "all-electron runs of a free atom in PySCF: a search of its configurations in r²SCAN, and then LDA, PBE0, ωB97M-V, Hartree–Fock, MP2 and CCSD(T), 2 runs (1 atoms): 7 to 151 s each on 16 vCPUs (AMD EPYC).", "all-electron runs of the pair at each distance in PySCF: a search of its configurations in r²SCAN, and then LDA, PBE0, ωB97M-V, Hartree–Fock, MP2 and CCSD(T) (2 atoms): 2,929 s on 32 vCPUs (Intel Xeon).", "a search of the pair's configurations, in all-electron Hartree–Fock in PySCF (2 atoms): 260 s on 16 vCPUs (AMD EPYC).", "all-electron r²SCAN single points without spin in PySCF, of the pair and its atoms (2 atoms): 143 s on 16 vCPUs (AMD EPYC)."]}